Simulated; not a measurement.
{"step": "CHCHCHCCHC* → CCHCHCCHC* + H*", "face": "Rh(111)", "about": "Part of a network of reactions for the thermal atomic layer deposition of Rh on itself. The slab was cut from the crystal at rev-vdW-DF2's lattice (a = 3.811 Å), and is 6.6 Å thick, with its lowest 50% of atoms held. In rev-vdW-DF2's tests of this slab with Cl, CO and an adatom, a finer k-mesh than the energies' moved an energy of adsorption by up to 0.01 eV (0.6%), a wider cell (where the site was the same) by 0.04 eV (2.1%), and more held layers by 0.06 eV (3.0%), where the percentages are of those energies' mean size. The clean slab has no moment in rev-vdW-DF2, but r²SCAN+rVV10 has a magnetic state that is 3 meV an atom lower, which isn't used.", "method": "Plane-wave PAW DFT in our DFT code. rev-vdW-DF2 made the structures and vibrations, from starts that learned potentials proposed, and r²SCAN+rVV10, optB88-vdW and RPBE are single points on those structures. optB88-vdW is close kin to rev-vdW-DF2, so their agreement shows little, and RPBE has no dispersion, so it binds large fragments too weakly. A star marks what is adsorbed. Each fragment is alone in its cell on a clean face, where a film that grows is crowded and rough. Energies are electronic, with no zero-point energy unless they say so. The slab is Rh64, with its lowest 32 atoms held, in a cell of 1.01 nm² by 25 Å, with a dipole correction. Its k-mesh is 2×2 shifted for structures and 3×3 shifted for energies, which are extrapolated from a Gaussian smearing of 0.2 eV. Each energy had a search for lower electronic states. rev-vdW-DF2's also tested for a magnet, and the other methods have spin only where it found one. Wavenumbers are with the slab held still, so by the reduced mass the stretch of a bond to one of its atoms is too low, by up to about half where that atom is much the lighter. Reactants and products are each at their lowest found, and apart, from runs that aren't among those timed here. Atoms count as bonded within 1.22 times the sum of their covalent radii plus 0.1 Å, and hollows of different stacking aren't told apart.", "search": "The learned potential PET-MAD began 18 scans and 40 guesses with the bonds half made, and refined the lowest, which it also tried at 24 other places. Another learned potential climbed from 32 copies of the lowest tops. DFT tried 3 of the lowest paths, and a lower one may exist. Moves between sites and conformers are taken to be faster than the step. One calculator jumped between all these structures, which is the likely cause of any warning on its trajectory's energy.", "known_errors": ["Against 15 barriers of small molecules on Ru, Rh, Ir and NiAl, derived from measurements (three are those of functionals that match molecular beams, one of them RPBE), the mean absolute error was 0.41 eV (46% of the mean size) in rev-vdW-DF2, 0.50 (55%) in r²SCAN+rVV10, 0.35 (39%) in optB88-vdW and 0.16 (18%) in RPBE. On average rev-vdW-DF2 put the 7 from the gas 0.56 eV (77%) too low, the 5 splittings on the surface 0.29 eV (31%) too low and the 3 recombinations 0.28 eV (22%) too high. In rev-vdW-DF2, 29 differences between them of over 0.2 eV (0.87 on average) were 58% off, and 86% had the right sign. So rev-vdW-DF2 missed our pass mark (0.2 eV and 25%, with differences under 50% off and 85% right in sign). RPBE met it. Trends between faces are barely tested. No measured case had a halogen, a precursor or a large ligand, or was on Mo or a silicide.", "A random 162 steps were searched again on PET-MAD alone, about three times as hard and from another seed. In rev-vdW-DF2 its top was over 0.1 eV lower (about 14% of a typical barrier) in 24, and that much higher in 11. Only 10 of the lower ones were converged saddles that lead to the products, and those were at most 0.5 eV lower.", "As a test of the program alone, VASP made r²SCAN+rVV10 single points on the same structures for 1099 steps of smaller fragments without spin. Its barriers differed from our DFT code's by a mean 0.004 eV (0.6% of their mean size), and by at most 0.03."], "outcome": "The top is a saddle that was converged on DFT's forces, with a negative curvature along its mode. DFT relaxations from its two sides gave the structures before and after it. Those could stop at 0.05 eV/Å, so either may be a shelf and no true minimum.", "top_above_the_reactants_eV": {"rev-vdW-DF2": 0.34, "r²SCAN+rVV10": 0.31, "optB88-vdW": 0.39, "RPBE": 0.37, "range": "0.08 eV, 23% of their mean size (0.08 eV without RPBE)"}, "reaction_energy_eV": {"rev-vdW-DF2": -0.27, "r²SCAN+rVV10": -0.34, "optB88-vdW": -0.22, "RPBE": -0.24, "range": "0.12 eV, 45% of their mean size (0.12 eV without RPBE)", "signs": "agree"}, "rates": {"about": "By transition-state theory, at kT/h over the highest in free energy of the top and the two sides, with no tunnelling, diffusion or count of equivalent paths. Where two fragments meet, a constant is per site, and is to be multiplied by both coverages. The adsorbate's atoms vibrate harmonically on a rigid slab, with imaginary modes and those under 50 cm⁻¹ raised to that, which understates the entropy of what is loosely bound.", "°C": [200, 300, 400], "forward": {"rev-vdW-DF2_zero_point_change_to_the_top_eV": -0.13, "rev-vdW-DF2_prefactor_over_the_top_at_300_°C_per_s": "9.3e+12", "log10_rate_constant_per_s": {"rev-vdW-DF2": [10.7, 11.1, 11.5], "r²SCAN+rVV10": [10.9, 11.4, 11.7], "optB88-vdW": [10.1, 10.6, 11.0], "RPBE": [10.3, 10.8, 11.2], "range": [0.8, 0.8, 0.7], "range_without_RPBE": [0.8, 0.8, 0.7]}}, "backward": {"rev-vdW-DF2_zero_point_change_to_the_top_eV": -0.02, "rev-vdW-DF2_prefactor_over_the_top_at_300_°C_per_s": "1.3e+13", "log10_rate_constant_per_s": {"rev-vdW-DF2": [6.9, 8.0, 8.8], "r²SCAN+rVV10": [6.4, 7.6, 8.5], "optB88-vdW": [6.7, 7.9, 8.7], "RPBE": [6.7, 7.9, 8.7], "range": [0.5, 0.4, 0.3], "range_without_RPBE": [0.5, 0.4, 0.3]}}}, "in_rev-vdW-DF2": {"apart": {"CHCHCHCCHC*": "C to 3 Rh (×2); C to 1 Rh (×3); C to 2 Rh", "CCHCHCCHC*": "C to 3 Rh (×3); C to 1 Rh (×3)", "H*": "H to 3 Rh"}, "along_the_path": {"before": {"eV_against_the_top_on_the_structures_mesh": -0.35, "parting_C9–H10_Å": 1.12, "bonded": "C to 3 Rh (×2); C to 1 Rh (×3); C to 2 Rh"}, "top": {"eV_against_the_top_on_the_structures_mesh": 0.0, "parting_C9–H10_Å": 1.56, "bonded": "C to 3 Rh (×3); C to 1 Rh (×3); H to 1 Rh"}, "after": {"eV_against_the_top_on_the_structures_mesh": -0.62, "parting_C9–H10_Å": 3.21, "bonded": "C to 3 Rh (×3); C to 1 Rh (×3); H to 3 Rh"}}, "at_the_top": {"bonds_to_the_slab_Å": {"C1–Rh(s)": [1.96, 1.98, 2.06], "C2–Rh(s)": [2.18], "C4–Rh(s)": [2.02, 2.25, 2.5], "C5–Rh(s)": [2.21], "C7–Rh(s)": [2.26], "C9–Rh(s)": [1.97, 2.0, 2.02], "H10–Rh(s)": [1.64]}, "own_bonds_Å": {"C1–C2": 1.44, "C2–C4": 1.44, "C4–C5": 1.46, "C5–C7": 1.47, "C7–C9": 1.43}, "bader_charge_e": -0.76, "bader_charges_e": {"C1": -0.33, "C2": -0.05, "C4": -0.17, "C5": -0.06, "C7": -0.04, "C9": -0.31}, "work_function_eV": {"clean": 5.43, "with_it": 4.64}, "d_band_centre_of_the_bonded_atoms_when_clean_eV": -1.77, "largest_move_of_a_slab_atom_Å": 0.18, "wavenumbers_cm-1": "793i 207 253 290 335 350 366 428 447 480 511 519 546 580 712 760 817 845 966 1037 1098 1138 1163 1260 1294 1340 1824 3014 3014 3065", "structure_Å": "C1 0.00 0.00 1.25; C2 -1.12 -0.32 2.10; H3 -1.05 -1.01 2.95; C4 -2.38 0.22 1.66; C5 -3.73 -0.02 2.17; H6 -3.92 -0.76 2.96; C7 -4.56 1.20 2.13; H8 -5.35 1.36 2.86; C9 -4.01 2.22 1.29; H10 -4.14 3.69 1.80; Rh(s) 1.39 -0.87 0.15; Rh(s) 0.07 1.55 0.06; Rh(s) -1.36 -0.94 0.03; Rh(s) -4.06 -0.89 0.17; Rh(s) -2.57 1.50 0.10; Rh(s) -5.41 1.43 0.05; Rh(s) -4.02 3.84 0.17"}}, "run_times": ["a search for a fragment's poses with the learned potential PET-MAD (74 atoms): 554 s on 16 vCPUs (Intel Xeon).", "a search for a step's saddles with the learned potential PET-MAD (74 atoms): 386 s on 16 vCPUs (AMD EPYC).", "rev-vdW-DF2 search for a saddle and its ends in our DFT code, with the learned potential PET-MAD choosing the steps (74 atoms): 780 s on 16 vCPUs (AMD EPYC).", "rev-vdW-DF2 relaxation of a slab in our DFT code (64 atoms): 27 s on 16 vCPUs (AMD EPYC).", "rev-vdW-DF2 single point on a slab in our DFT code, with a search for lower electronic states, 3 runs (64 to 74 atoms): 18 to 958 s each on 16 vCPUs (AMD EPYC, Intel Xeon).", "r²SCAN+rVV10 single point on a slab in our DFT code, with a search for lower electronic states, 2 runs (64 to 74 atoms): 101 to 180 s each on 16 vCPUs (AMD EPYC).", "optB88-vdW single point on a slab in our DFT code, with a search for lower electronic states, 2 runs (64 to 74 atoms): 40 to 146 s each on 16 vCPUs (AMD EPYC, Intel Xeon).", "RPBE single point on a slab in our DFT code, with a search for lower electronic states, 2 runs (64 to 74 atoms): 29 to 206 s each on 16 vCPUs (AMD EPYC, Intel Xeon).", "searches for saddles and their ends with a learned potential, and not DFT (74 atoms): 15 s on one shared H100.", "rev-vdW-DF2 force constants of an adsorbate by finite differences in our DFT code, 2 runs (74 atoms): 484 to 977 s each on 16 vCPUs (AMD EPYC, Intel Xeon)."]}